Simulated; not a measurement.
{"formula": "SnO2", "space_group": "P4_2/mnm", "property": "the electronic and static permittivities, Born charges and optical vibrations at Γ", "method": {"name": "the dielectric response, starting from the crystal as relaxed in r²SCAN+D3", "program": "our DFT code", "run_in": "r²SCAN+D3", "as_run": ["Our DFT code calculated the response to a field and the vibrations at Γ by perturbation theory in r²SCAN+D3, for the relaxed crystal."], "by_quantity": ["birefringence: r²SCAN+D3, of the electrons alone, at long wavelengths; in size", "refractive index: r²SCAN+D3, of the electrons alone, at long wavelengths"], "in_general": "Perturbation theory gives the electronic permittivity and, except in most magnets, the Born charges. Where it can't take the ground state's functional, another stands in. Harmonic vibrations give the ions' part. Against measurements, r²SCAN's electronic permittivity was typically 5% off (HSE06's 2%), at worst 31% high or 66% low, and the top frequency 3%. Across 120 crystals, r²SCAN's static permittivity was typically 4% off below 20, and 21% above. Our DFT code gives the electrons' response and force constants. A repeat uses VASP. Our own scripts take slopes where runs give only forces or Berry phases, impose symmetry and sum rules, find the modes, and apply Gonze and Lee's formulas."}, "notes": ["Our DFT code calculated the response to a field and the vibrations at Γ by perturbation theory in r²SCAN+D3, for the relaxed crystal."], "structure": {"cell": {"a": 4.747, "c": 3.196}, "sites": [["Sn", "2a", 0, 0, 0], ["O", "4f", 0.3058, 0.3058, 0]], "relaxed_in": "r²SCAN+D3", "starting_structure": "a measured one from the Crystallography Open Database"}, "values": {"electronic_permittivity": 4.09, "static_permittivity": 11.1, "refractive_index": 2.022, "birefringence": 0.086, "lowest_optical_vibration_at_Γ_in_cm⁻¹": 114, "highest_vibration_at_Γ_without_the_longitudinal_shift_in_cm⁻¹": 772, "highest_vibration_at_Γ_with_the_longitudinal_shift_in_cm⁻¹": 772}, "notes_on_the_results": {"notes": ["Electronic permittivity ε∞, with the ions held: 3.97 in the plane of a and b and 4.32 along c, with a mean of 4.09. Well below the gap and above the vibrations, the mean gives a refractive index of 2.022, and the birefringence is 0.086, with the higher index for a field along c.", "Born charges in e, as means over directions: Sn +4.27 (principal values +3.71, +4.53 and +4.57), O −2.13 (principal values −2.78, −2.26 and −1.36).", "Static permittivity, with the ions free and the cell held: 11.9 in the plane of a and b and 9.47 along c, with a mean of 11.1. Of the 6.97 that the ions add to the mean, 3.33 comes from the vibration at 241 cm⁻¹ (kinetic energy 74% O and 26% Sn), 1.72 from that at 465 cm⁻¹ (79% O and 21% Sn) and 1.14 from that at 607 cm⁻¹ (93% O). The polar vibrations' mean frequency, weighted by what each adds and taken over inverse squares, is 299 cm⁻¹.", "Optical vibrations at Γ, without the longitudinal shift, in cm⁻¹: 114, 152, 241* (×2), 287* (×2), 374, 465*, 470 (×2), 568, 607* (×2), 632, 772. Those marked * are infrared-active. The lowest one's kinetic energy is 100% O, and the highest one's 100% O. With the field that a long polar wave brings, the polar vibrations reach 752 cm⁻¹ at most, so the highest frequency is still the 772 of one that isn't polar."]}, "run_times": {"this_calculation": ["Our DFT code, r²SCAN+D3 DFPT Γ-point phonons, permittivity and Born charges with their ground state (6 atoms, 192 k-points, 768-point k-mesh for the field's response in a reduced basis): 5.7 min on 4 vCPUs (Intel Xeon)."]}}